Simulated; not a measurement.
{"formula": "Gd3OSF5", "space_group": "Pm", "property": "Mössbauer parameters", "of": {"nucleus": "155Gd"}, "method": {"name": "r²SCAN", "program": "dft", "known_error": "In our tests its isomer shifts missed 17 measured ones by 0.02 mm/s on average, of a range of 0.7."}, "notes": ["The parameters are for atoms at rest. Velocities are for the γ ray of 86.5 keV. The coupling is eQVzz, for the ground level's tabulated quadrupole moment Q of +1270 mb (Stone, IAEA, INDC(NDS)-0833, 2021). A site's number counts its element's sites in the structure's order.", "The isomer shift is against a source in SmPd₃, from the density at the nucleus by a straight line that is fitted to the measured shifts of 17 sites. Thirteen of those sites are in closely related silicides, and none is in an oxide. In our tests on three metals, Vzz was 0.4 to 1.6 times the measured one.", "Spin–orbit coupling is left out, which can move the gradients at and beside Gd. In our tests it moved some heavy elements' by next to nothing, and Bi's in Bi₂Se₃ by over half.", "The gradients are those of the magnetic state, whose order, uneven filling of the orbitals or slight distortion can give a site a gradient or an asymmetry that the structure's symmetry forbids.", "Where the asymmetry is near 1, the signs and Vzz's axis say little.", "The remaining notes are on the crystal's structure and ground state.", "The gap of a halide in r²SCAN is typically 25 to 35% too narrow, by our tests.", "r²SCAN can choose the wrong magnetic order, or give one to a crystal that really has none."], "caution": "The crystal's structure or ground state is in some doubt; see the notes after the results.", "structure": {"cell": {"a": 9.454, "b": 3.724, "c": 9.509, "beta": 119.56}, "sites": [["Gd", "1a", 0, 0, 0], ["Gd", "1a", 0.1671, 0, 0.6868], ["Gd", "1a", 0.4516, 0, 0.1384], ["Gd", "1b", 0.2725, 0.5, 0.3755], ["Gd", "1b", 0.5725, 0.5, 0.868], ["Gd", "1b", 0.7455, 0.5, 0.5573], ["O", "1a", 0.251, 0, 0.2196], ["O", "1a", 0.4321, 0, 0.8842], ["S", "1a", 0.539, 0, 0.6039], ["S", "1b", 0.1952, 0.5, 0.9337], ["F", "1a", 0.1429, 0, 0.4336], ["F", "1a", 0.7102, 0, 0.3917], ["F", "1a", 0.7551, 0, 0.9977], ["F", "1a", 0.9152, 0, 0.7054], ["F", "1b", 0.0123, 0.5, 0.1534], ["F", "1b", 0.2983, 0.5, 0.6458], ["F", "1b", 0.4906, 0.5, 0.3184], ["F", "1b", 0.5969, 0.5, 0.1224], ["F", "1b", 0.8235, 0.5, 0.8397], ["F", "1b", 0.9892, 0.5, 0.5559]], "relaxed_in": "r²SCAN", "starting_structure": "a calculated one from the Materials Project"}, "values": {"sites": {"Gd1": {"isomer_shift_mm_per_s": 0.6, "quadrupole_coupling_mm_per_s": -5.95, "Vzz_1e21_V_per_m2": -13.5, "asymmetry": 0.46, "Vzz_axis": "at 15° to its shortest bond (to O)"}, "Gd2": {"isomer_shift_mm_per_s": 0.6, "quadrupole_coupling_mm_per_s": -3.7, "Vzz_1e21_V_per_m2": -8.41, "asymmetry": 0.07, "Vzz_axis": "towards a neighbouring O"}, "Gd3": {"isomer_shift_mm_per_s": 0.61, "quadrupole_coupling_mm_per_s": -6.59, "Vzz_1e21_V_per_m2": -15.0, "asymmetry": 0.21, "Vzz_axis": "at 20° to its shortest bond (to O)"}, "Gd4": {"isomer_shift_mm_per_s": 0.61, "quadrupole_coupling_mm_per_s": -5.36, "Vzz_1e21_V_per_m2": -12.2, "asymmetry": 0.93, "Vzz_axis": "along b"}, "Gd5": {"isomer_shift_mm_per_s": 0.61, "quadrupole_coupling_mm_per_s": -5.69, "Vzz_1e21_V_per_m2": -12.9, "asymmetry": 0.75, "Vzz_axis": "along b"}, "Gd6": {"isomer_shift_mm_per_s": 0.62, "quadrupole_coupling_mm_per_s": 2.33, "Vzz_1e21_V_per_m2": 5.3, "asymmetry": 0.44, "Vzz_axis": "towards a neighbouring F"}}, "mean_isomer_shift_mm_per_s": 0.61}, "ground_state": {"method": "r²SCAN", "program": "dft", "energy_above_hull_meV_per_atom": 1, "magnetic_order": "antiferromagnetic", "kind_of_order_is_decided_in_this_method": false}, "notes_on_the_results": {"notes": ["No hyperfine field is given, since in our tests at Eu and Gd its contact part was 3 to 8 times the whole measured field.", "The remaining notes are on the crystal's structure and ground state.", "The magnetic order is undecided, since the lowest states are too close to rank with confidence.", "The gap depends on the order: in r²SCAN and on the same k-points, another state, with a net moment of 7.0 μB per formula unit, has a gap that is 0.07 eV narrower."]}, "run_times": {"this_property": ["r²SCAN single point with electric field gradients (40 atoms, 72 k-points, spin-polarised): 6.8 min on 16 vCPUs (Intel Xeon)."]}}